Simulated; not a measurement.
{"formula": "Cu4OF6", "space_group": "P4_2/nmc", "property": "Bader charges", "method": {"name": "r²SCAN+U (U = 3 eV on Cu), with Bader's analysis of the density", "program": "our DFT code", "known_error": "In our tests on over 100 crystals, our DFT code's and VASP's mean charges of an element differed by 0.01 e in the median, and by about 0.3 e at most, in perchlorates, where our DFT code's match a calculation with all the electrons."}, "notes": ["A Bader charge is not an oxidation state: in a salt it's usually smaller, and in an alloy it also counts how the atoms share the space.", "Our own script averages the atoms' charges, and gives any maximum of the density on a bond between two like atoms of a non-metal or metalloid to those atoms.", "The remaining notes are on the crystal's structure and ground state.", "In our tests on five chlorides and bromides, the gap in r²SCAN with a U was up to 1.5 eV too narrow. We have tested no fluoride, whose gap may be several eV too narrow.", "r²SCAN+U can choose the wrong magnetic order, or give one to a crystal that really has none."], "caution": "The crystal's structure or ground state is in some doubt; see the notes after the results.", "structure": {"origin_choice": 2, "cell": {"a": 6.766, "c": 5.096}, "sites": [["Cu", "8g", 0.25, 0.5037, 0.0683], ["O", "2a", 0.75, 0.25, 0.75], ["F", "4d", 0.25, 0.25, 0.4225], ["F", "8f", 0.5378, 0.4622, 0.25]], "relaxed_in": "r²SCAN+U (U = 3 eV on Cu)", "starting_structure": "a calculated one from the Materials Project"}, "values": {"mean_charges_e": {"Cu": 1.41, "O": -1.16, "F": -0.75}, "mean_basin_volumes_Å3": {"Cu": 9.0, "O": 12.0, "F": 11.4}}, "ground_state": {"method": "r²SCAN+U", "program": "our DFT code", "energy_above_hull_meV_per_atom": 43, "magnetic_order": "antiferromagnetic"}, "notes_on_the_results": {"notes": ["The remaining notes are on the crystal's structure and ground state.", "Learned potentials relaxed some other structures of this formula and put them higher, and DFT didn't calculate them, so one may still be lower."]}, "run_times": {"this_property": ["Our DFT code, r²SCAN+U single point with Bader charges (44 atoms, 96 k-points, spin-polarised): 93 s on 16 vCPUs (AMD EPYC)."]}}